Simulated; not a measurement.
{"formula": "TlYBeF6", "space_group": "P2_1/m", "property": "band gap", "method": {"name": "HSE06, without phonons or spin–orbit coupling, but for the values that name the coupling", "program": "dft", "known_error": "In our tests on ten halides of Tl or Pb, HSE06 without spin–orbit coupling missed the measured gap by 0.3 eV on average, either way."}, "notes": ["HSE06's band edges were sought on its k-mesh, at points where the ground state's bands lie at or near their edges, and where its own levels pointed to a narrower gap. So a place that symmetry doesn't fix is usually taken from those bands, and is only rough.", "The change that spin–orbit coupling makes to the gap is from HSE06 made self-consistent with it.", "In our tests on five halides of Tl or Pb, HSE06's gap with the coupling was 0.4 to 1.0 eV narrower than the measured one.", "Coordinates of k are in the reciprocal axes of the conventional cell."], "structure": {"cell": {"a": 6.454, "b": 5.846, "c": 7.205, "beta": 113.86}, "sites": [["Tl", "2e", 0.0796, 0.25, 0.206], ["Y", "2e", 0.3911, 0.25, 0.8174], ["Be", "2e", 0.7688, 0.25, 0.5357], ["F", "2e", 0.5763, 0.25, 0.6089], ["F", "2e", 0.999, 0.25, 0.7256], ["F", "4f", 0.2441, 0.5367, 0.5964], ["F", "4f", 0.3203, 0.5018, 0.0267]], "relaxed_in": "r²SCAN", "starting_structure": "a guess, made by putting other elements into another crystal's structure, and relaxing or resizing it with learned potentials"}, "values": {"band_gap_eV": 6.7, "gap_type": "indirect", "valence_top_at": "zone-boundary point k = (0.5, 0.5, −0.5)", "conduction_bottom_at": "near k = (0, 0.42, 0.5)", "least_direct_gap_eV": 6.86, "least_direct_gap_at": "near k = (0, 0.42, 0.5)", "band_gap_with_spin_orbit_eV": 6.36, "least_direct_gap_with_spin_orbit_eV": 6.52}, "ground_state": {"method": "r²SCAN", "program": "dft", "energy_above_hull_meV_per_atom": 0, "band_gap_eV": 5.95, "band_gap_with_spin_orbit_eV": 5.58, "magnetic_order": "none"}, "run_times": {"this_property": ["HSE06 single point with band energies, 2 runs (18 atoms): 6 s (20 k-points, bands at 4 k-points) and 16 s (24 k-points, bands at 6 k-points) on 16 vCPUs (AMD EPYC).", "HSE06+SOC single point with band energies (18 atoms, 20 k-points, bands at 4 k-points): 41 s on 16 vCPUs (AMD EPYC).", "Together these used 17 vCPU-minutes."]}}